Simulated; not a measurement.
{"formula": "KMo3O9", "space_group": "C2/m", "property": "an insulator's gap by self-consistent GW, the same whatever the starting functional", "method": {"name": "QSGW, starting from the crystal as relaxed in r²SCAN", "program": "VASP 6.6.1; our DFT code", "as_run": ["QSGW, by VASP on top of our DFT code's G₀W₀, on the structure that r²SCAN relaxed in our DFT code, without spin–orbit coupling or phonons. Starting from HSE06, the levels and orbitals are iterated in both G and the screening."], "by_quantity": ["band gap, least direct gap: QSGW"], "in_general": "Quasiparticle self-consistent GW iterates the levels and orbitals until they reproduce themselves, so it doesn't depend on the starting functional. Its screening lacks the attraction between electrons and holes and is too weak, so its gaps were 0.55 eV wider than measured ones on average over 154 crystals (Großmann and colleagues, 2025). Spin–orbit coupling and phonons, which both narrow gaps, are left out. Our DFT code calculates the first step and VASP the further cycles. Our own scripts extrapolate the first step in plane waves and k-points, add the cycles' change, corrected for their coarse mesh, and interpolate onto denser bands."}, "notes": ["QSGW, by VASP on top of our DFT code's G₀W₀, on the structure that r²SCAN relaxed in our DFT code, without spin–orbit coupling or phonons. Starting from HSE06, the levels and orbitals are iterated in both G and the screening."], "values": {"band_gap_by_QSGW_in_eV": 1.63, "least_direct_gap_by_QSGW_in_eV": 1.71}, "structure": {"cell": {"a": 14.605, "b": 7.658, "c": 6.397, "beta": 92.57}, "sites": [["K", "4i", 0.1896, 0, 0.8379], ["Mo", "4i", 0.3765, 0, 0.3617], ["Mo", "8j", 0.0602, 0.2402, 0.2663], ["O", "4g", 0, 0.2408, 0], ["O", "4i", 0.0384, 0, 0.2955], ["O", "4i", 0.2755, 0, 0.4841], ["O", "4i", 0.3481, 0, 0.1012], ["O", "4i", 0.461, 0, 0.6951], ["O", "8j", 0.0829, 0.2632, 0.5865], ["O", "8j", 0.17, 0.2373, 0.1988]], "relaxed_in": "r²SCAN", "starting_structure": "a measured one from the Crystallography Open Database"}, "notes_on_the_results": {"notes": ["Band gap by QSGW: 1.63 eV, indirect, from the zone-boundary point k = (0.5, 0.5, 0) to the zone-boundary point k = (0.5, 0.5, −0.5). The least direct gap is 1.71 eV, at the zone-boundary point k = (0.5, 0.5, 0). Here k is in the reciprocal axes of the conventional cell.", "Between the two edge states HSE06 gives a gap of 1.06 eV, one step of GW from it gives 1.55 and QSGW gives 1.63."], "on_the_method": {"caveats": ["The numerical error is about ±0.24 eV, its largest part from the wide broadening with which the cycles were run."], "uncertainty_of_the_calculation": {"band gap": "0.24 eV"}}}, "run_times": {"this_calculation": ["Our DFT code, G₀W₀@HSE06 quasiparticle energies with their ground state, 2 runs (26 atoms, 916 bands, 100 eV screening cutoff): 34 s (9 k-points) and 51 s (18 k-points) on 16 vCPUs (AMD EPYC).", "Our DFT code, G₀W₀@r²SCAN quasiparticle energies with their ground state, 3 runs (26 atoms, 2 k-points): from 14 s (916 bands, 100 eV screening cutoff) to 50 s (1,825 bands, 165 eV screening cutoff) on 4 vCPUs (AMD EPYC), summing to 92 s.", "Our DFT code, G₀W₀@r²SCAN quasiparticle energies with their ground state (26 atoms, 2 k-points, 3,507 bands, 260 eV screening cutoff): 87 s on 16 vCPUs (AMD EPYC).", "Our DFT code, r²SCAN single point with band energies (26 atoms, 70 k-points, bands at 8 k-points): 11 s on 16 vCPUs (AMD EPYC)."]}}